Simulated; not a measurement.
{"formula": "TaAl28", "space_group": "I-43m", "property": "orbital make-up of the electronic states", "method": {"name": "r²SCAN, with Löwdin's projections of the states", "program": "our DFT code", "known_error": "In our tests on 61 crystals, our DFT code and VASP agreed within 0.05 eV on a centre and 1 point on a share nine times in ten, but another choice of orbitals often changes a share by 10 to 60% of itself, and typically moves a centre by 0.1 eV, or by 0.3 for an early metal's d and 0.7 for a metal's p."}, "notes": ["Our DFT code projects the states on free atoms' orbitals, made orthogonal by Löwdin's method, and our own script averages over energy, so counts and shares are approximate.", "A shell's centre is the mean energy of the middle 80% of its filled states, over all its element's atoms, and its marks are the means around their 10% and 90% points. Its count includes its share of the bonds, so a formally empty shell has one too.", "Energies are from the Fermi level, and states are counted down to −17 eV. A shell may have gaps between its marks, so its centre is a mean and needn't be a level. Weight in a distant band can pull a mark far out, and the centre too.", "Densities of states are of both spins, and are converged to about 5%, except beside narrow peaks and in dips. Those at the Fermi level are averaged over about 0.1 eV, so beside a steep edge they take in its tail.", "The rest of the states lies in shells that aren't named, such as most elements' outer s, or in no orbital, as between the atoms. Most metals' empty p shells aren't projected on, so their neighbours' counts and shares take in part of that weight.", "These states are calculated without spin–orbit coupling, which would split Ta 5d."], "structure": {"cell": {"a": 9.796}, "sites": [["Ta", "2a", 0, 0, 0], ["Al", "8c", 0.1701, 0.1701, 0.1701], ["Al", "24g", 0.0927, 0.0927, 0.717], ["Al", "24g", 0.1391, 0.1391, 0.4503]], "relaxed_in": "r²SCAN", "starting_structure": "a calculated one from the Open Quantum Materials Database"}, "values": {"filled_shells": {"Ta 5d": {"electrons_per_atom": 4.3, "centre_eV": -2.3, "lower_mark_eV": -5.7, "upper_mark_eV": -0.3}, "Al 3p": {"electrons_per_atom": 2.1, "centre_eV": -4.43, "lower_mark_eV": -8.9, "upper_mark_eV": -0.8}}, "states_at_the_fermi_level_per_eV_per_atom": 0.46, "mean_states_per_eV_per_atom_in_ranges_from_the_fermi_level": {"−1.5 to 0 eV": 0.41, "−0.3 to 0 eV": 0.43, "0 to 0.3 eV": 0.41, "0 to 1.5 eV": 0.41}, "shares_at_the_fermi_level_percent": {"Al 3p": 59, "Ta 5d": 10, "the rest": 31}, "states_at_the_fermi_level_per_eV_per_atom_of_its_element": {"Ta 5d": 1.37, "Al 3p": 0.28}}, "ground_state": {"method": "r²SCAN", "program": "our DFT code", "energy_above_hull_meV_per_atom": 98, "magnetic_order": "none"}, "notes_on_the_results": {"notes": ["Within 1.5 eV of the Fermi level the density of states, per eV and atom and averaged over about 0.1 eV, is highest (0.46) at +1.35 eV. Within 1.5 eV of the Fermi level it is lowest (0.30) at the lower end of that range."]}, "run_times": {"this_property": ["Our DFT code, r²SCAN single point with density of states (29 atoms, 5×5×5 k-mesh, 10×10×10 k-mesh for the density of states): 32 s on 16 vCPUs (Intel Xeon)."]}}